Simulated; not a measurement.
{"formula": "Na5B2P3O13", "space_group": "P2_1", "property": "band gap under pressure", "method": {"name": "r²SCAN, from cells of slightly less and more volume with the shape and atoms relaxed, at 0 K", "program": "dft", "known_error": "In our tests of r²SCAN on nine mostly stiff crystals without moments, the gap's dE/d ln V was on average 1.0 eV from the measured one and its dE/dP 7 meV per GPa, though a soft crystal's error per GPa can be many times that."}, "notes": ["The remaining notes are on the crystal's structure and ground state.", "The gap in r²SCAN is typically 20 to 30% too narrow, by our tests."], "caution": "Some of these results are doubtful; see the notes after them.", "values": {"gap_slope_with_pressure_meV_per_GPa": null, "gap_slope_with_log_volume_eV": null, "least_direct_gap_slope_with_log_volume_eV": null, "hydrostatic_bulk_modulus_GPa": null}, "structure": {"cell": {"a": 6.696, "b": 11.555, "c": 7.643, "beta": 114.98}, "sites": [["Na", "2a", 0.0233, -0.0014, 0.4842], ["Na", "2a", 0.1183, 0.7674, 0.2779], ["Na", "2a", 0.1454, 0.2786, 0.2669], ["Na", "2a", 0.4028, 0.404, 0.9568], ["Na", "2a", 0.4488, 0.5, 0.4899], ["B", "2a", 0.2874, 0.6829, 0.0003], ["B", "2a", 0.3685, 0.1321, 0.0068], ["P", "2a", 0.0015, 0.0175, 0.9911], ["P", "2a", 0.3434, 0.7483, 0.6926], ["P", "2a", 0.3415, 0.2297, 0.6764], ["O", "2a", 0.0174, 0.4433, 0.8545], ["O", "2a", 0.0747, 0.6467, 0.9933], ["O", "2a", 0.1234, 0.4747, 0.2121], ["O", "2a", 0.2338, 0.7684, 0.8384], ["O", "2a", 0.2359, 0.1914, 0.8188], ["O", "2a", 0.2419, 0.647, 0.5611], ["O", "2a", 0.2535, 0.0343, 0.0403], ["O", "2a", 0.2489, 0.3473, 0.5962], ["O", "2a", 0.3065, 0.1386, 0.5263], ["O", "2a", 0.3359, 0.8605, 0.5895], ["O", "2a", 0.4063, 0.7495, 0.1849], ["O", "2a", 0.4079, 0.2235, 0.1604], ["O", "2a", 0.4257, 0.5932, 0.9876]], "relaxed_in": "r²SCAN", "starting_structure": "a measured one from the Crystallography Open Database"}, "ground_state": {"method": "r²SCAN", "program": "dft", "energy_above_hull_meV_per_atom": 0, "band_gap_eV": 6.01, "magnetic_order": "none"}, "notes_on_the_results": {"notes": ["Under pressure the structure rearranges, with atoms moving by up to 0.16 Å, so the numbers that follow may be far off, and don't count as results. With 2% less and more volume (steps of 0.02 in ln V), and the shape and atoms relaxed, the pressure changes by +0.99 and −0.90 GPa, which is a bulk modulus of 47.2 GPa. Each 1% of volume changes a by 0.24%, b by 0.34% and c by 0.45%, and the angles too. The r²SCAN gap changes by +80 meV when squeezed and by −94 meV when stretched. Those make no single slope. The squeezed side alone gives a dE/d ln V of −3.99 eV and the stretched side −4.69, and neither counts as a result. The least direct gap changes by +91 meV when squeezed and by −100 meV when stretched, so its dE/d ln V is −4.78 eV and its dE/dP is 101.4 meV per GPa.", "Its elastic constants didn't settle whether the structure is mechanically stable, and these results are for it with its symmetry kept."]}, "run_times": {"this_property": ["r²SCAN relaxation in a fixed cell, 9 runs (46 atoms, 90 k-points): from 31 s (2 steps) to 4.1 min (7 steps) on 16 vCPUs, summing to 19 min.", "r²SCAN single point with band energies, 3 runs (46 atoms, 18 k-points, bands at 29 k-points): 26 to 42 s each on 16 vCPUs (Intel Xeon), summing to 1.8 min.", "Together these used 5.6 vCPU-hours."]}}